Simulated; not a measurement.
{"formula": "KSb5S8", "space_group": "Pc", "property": "relaxed structure and ground state", "method": {"name": "HSEsol", "program": "dft", "in_general": "The crystal is relaxed with density functional theory in a plane-wave PAW code, using HSEsol, a hybrid of PBEsol with a quarter of exact exchange at short range, with spin. DFT starts from a learned potential's guess (PET-MAD or PET-OMat) where that lies near the starting structure, and from the starting structure too where the guess goes far. A few collinear magnetic orders are tried wherever a moment survives, and the relaxation keeps the starting symmetry unless such an order lowers it. All this is at 0 K, for perfectly ordered crystals, without zero-point energy, spin–orbit coupling, a Hubbard U or long-range dispersion forces. Here r²SCAN relaxes each crystal first and searches its magnetic orders. HSEsol then relaxes it again on a coarser k-mesh, and its energy is corrected to the usual mesh by the change that r²SCAN shows between the two. In HSE06, where we tested it, that leaves an error of about 2 meV per atom in an insulator, and up to 20 in a metal. Where both functionals give a crystal no moments and a gap of over 0.15 eV, and r²SCAN shows that the coarser mesh displaces its structure, that is corrected in the same way.", "caveats": ["HSEsol keeps HSE06's screening length, which HSE06's authors chose partly by its agreement with 13 solids' measured band gaps, and this crystal may have been among them."]}, "values": {"volume_Å3_per_atom": 25.39, "density_g_per_cm3": 4.22, "formation_energy_eV_per_atom": -0.436, "band_gap_eV": 2.14, "least_direct_gap_eV": 2.16, "magnetic_order": "none"}, "structure": {"cell": {"a": 8.189, "b": 19.301, "c": 12.018, "beta": 131.53}, "sites": [["K", "2a", 0, 0.0497, 0], ["K", "2a", 0.0802, 0.4436, 0.2673], ["Sb", "2a", 0.0697, 0.1306, 0.7388], ["Sb", "2a", 0.2726, 0.2608, 0.262], ["Sb", "2a", 0.2859, 0.225, 0.5627], ["Sb", "2a", 0.45, 0.3705, 0.0607], ["Sb", "2a", 0.4966, 0.0465, 0.4694], ["Sb", "2a", 0.5089, 0.4562, 0.7205], ["Sb", "2a", 0.6722, 0.1528, 0.2915], ["Sb", "2a", 0.6939, 0.2156, 0.0097], ["Sb", "2a", 0.876, 0.2883, 0.8128], ["Sb", "2a", 0.9269, 0.3503, 0.5363], ["S", "2a", 0.0481, 0.1596, 0.2198], ["S", "2a", 0.0649, 0.3999, 0.8563], ["S", "2a", 0.084, 0.1121, 0.5452], ["S", "2a", 0.1064, 0.4585, 0.5524], ["S", "2a", 0.2614, 0.2778, 0.7351], ["S", "2a", 0.3037, 0.2239, 0.0857], ["S", "2a", 0.4274, 0.0811, 0.9595], ["S", "2a", 0.4814, 0.4027, 0.2677], ["S", "2a", 0.5212, 0.3427, 0.6061], ["S", "2a", 0.5174, 0.0374, 0.2786], ["S", "2a", 0.5501, 0.4921, 0.054], ["S", "2a", 0.641, 0.1976, 0.4676], ["S", "2a", 0.6579, 0.1671, 0.8104], ["S", "2a", 0.8688, 0.3224, 0.0088], ["S", "2a", 0.8801, 0.0189, 0.6866], ["S", "2a", 0.9196, 0.2914, 0.3535]], "relaxed_in": "HSEsol", "starting_structure": "a calculated one from the Materials Project", "before_relaxation": {"space_group": "Pc", "cell": {"a": 8.375, "b": 19.658, "c": 12.339, "beta": 131.91}, "sites": [["K", "2a", 0, 0.0506, 0], ["K", "2a", 0.0701, 0.4425, 0.2672], ["Sb", "2a", 0.0694, 0.1277, 0.739], ["Sb", "2a", 0.2727, 0.2591, 0.261], ["Sb", "2a", 0.2852, 0.2284, 0.5671], ["Sb", "2a", 0.4382, 0.3729, 0.059], ["Sb", "2a", 0.4984, 0.0451, 0.4709], ["Sb", "2a", 0.4991, 0.4591, 0.72], ["Sb", "2a", 0.6744, 0.1516, 0.2994], ["Sb", "2a", 0.695, 0.2163, 0.0095], ["Sb", "2a", 0.8708, 0.2893, 0.8156], ["Sb", "2a", 0.9265, 0.3507, 0.5367], ["S", "2a", 0.0456, 0.1606, 0.2173], ["S", "2a", 0.0553, 0.4003, 0.8542], ["S", "2a", 0.0817, 0.1117, 0.5479], ["S", "2a", 0.1004, 0.459, 0.5546], ["S", "2a", 0.2536, 0.2793, 0.734], ["S", "2a", 0.3062, 0.2233, 0.0896], ["S", "2a", 0.4256, 0.0807, 0.9591], ["S", "2a", 0.4696, 0.4059, 0.2628], ["S", "2a", 0.5157, 0.341, 0.6089], ["S", "2a", 0.5184, 0.037, 0.2827], ["S", "2a", 0.5389, 0.4934, 0.0532], ["S", "2a", 0.6364, 0.1969, 0.4676], ["S", "2a", 0.6543, 0.1684, 0.8114], ["S", "2a", 0.8676, 0.3228, 0.0107], ["S", "2a", 0.8795, 0.0176, 0.6876], ["S", "2a", 0.9205, 0.2935, 0.3573]]}}, "notes_on_the_results": {"notes": ["Relaxed KSb₅S₈: space group Pc, 56 atoms in the primitive cell, 25.39 Å³ per atom, 4.22 g/cm³", "Neighbours: K1 has 9 S (7 at 3.12 to 3.40 and 2 at 3.89 Å) and 1 Sb at 3.87 Å [1 more S at 4.42 Å]. K2 has 9 S at 3.23 to 3.73 Å. Sb1 and Sb8 have 5 S (3 at 2.40 to 2.52 and 2 at 3.06 to 3.26 Å) [SbS₃ trigonal pyramid; more S from 3.53 Å]. Sb2 has 5 S at 2.40 to 3.21 Å [1 more S at 3.55 Å]. Sb3 has 5 S at 2.43 to 2.80 Å. Sb4, Sb5 and Sb10 have 4 S (3 at 2.41 to 2.55 and 1 at 3.02 to 3.16 Å) [SbS₄, all to one side, with angles of 78 to 174°; more S from 3.35 Å]. Sb6 has 4 S at 2.45 to 2.82 Å [SbS₄, all to one side, with angles of 81 to 161°]. Sb7 has 5 S (4 at 2.45 to 2.77 and 1 at 3.13 Å) [1 more S at 3.35 Å]. Sb9 has 5 S (3 at 2.48 to 2.50 and 2 at 2.93 to 3.06 Å) [1 more S at 3.66 Å]. S1 and S2 have 2 Sb at 2.46 to 2.50 Å (94 to 103° apart) and 1 K at 3.20 to 3.23 Å. S3 has 3 Sb (1 at 2.43, 1 at 2.66 and 1 at 2.77 Å) and 1 K at 3.17 Å. S4, S10, S11 and S15 have 2 Sb at 2.42 to 2.52 Å (97 to 117° apart) and 2 K at 3.23 to 3.40 Å. S5 and S12 have 4 Sb (2 at 2.43 to 2.61 and 2 at 3.06 to 3.26 Å, the nearest two 94° apart). S6 has 4 Sb (2 at 2.40 to 2.69 and 2 at 3.06 to 3.16 Å, the nearest two 93° apart) and 1 K at 3.89 Å. S7 and S16 have 4 Sb (2 at 2.44 to 2.64 and 2 at 3.13 to 3.40 Å, the nearest two 92 to 120° apart) and 1 K at 3.64 to 3.89 Å. S8 has 4 Sb (1 at 2.41 and 3 at 2.82 to 3.21 Å) and 1 K at 3.38 Å. S9 has 3 Sb (1 at 2.48, 1 at 2.62 and 1 at 2.80 Å) and 1 K at 3.73 Å. S13 has 3 Sb (1 at 2.40, 1 at 2.71 and 1 at 2.93 Å) and 1 K at 3.12 Å. S14 has 3 Sb (1 at 2.48, 1 at 2.52 and 1 at 2.87 Å, the nearest two 99° apart) and 1 K at 3.31 Å. The shortest Sb–Sb distance is 3.61 Å.", "DFT ends in this structure both from the starting structure and from a learned potential's guess. Those two relaxations were in r²SCAN, from whose result HSEsol went on.", "Formation energy: −0.436 eV per atom, from bcc K (space group Im-3m), rhombohedral Sb (space group R-3m) and orthorhombic S₈ (space group Fddd).", "Magnetism: no moments.", "r²SCAN had relaxed the crystal to 27.13 Å³ per atom.", "Band gap (HSEsol): 2.14 eV, indirect, from a point near k = (0.28, 0.03, 0.13) to a point near k = (0.19, 0.03, 0.14). At their nearest, the two edges' k-points lie 0.09 Å⁻¹ apart. The least direct gap is 2.16 eV, at a point near k = (0.23, 0.05, 0.15). On this structure r²SCAN's gap is 1.80 eV, and its least direct gap is 1.82 eV. Here k is in the reciprocal axes of the conventional cell."]}, "run_times": {"this_calculation": ["The learned potential PET-MAD, first guess at the structure, which DFT may not use (56 atoms): 15 s on 4 vCPUs (Intel Xeon).", "r²SCAN single point, 4 runs (56 atoms): from 41 s (8 k-points, spin-polarised) to 57 s (24 k-points) on 16 vCPUs, summing to 3.3 min.", "r²SCAN single point (56 atoms, 4 k-points): 25 s on 4 vCPUs (AMD EPYC).", "r²SCAN relaxation, 2 runs (56 atoms): 50 s (8 k-points, 8 steps) and 62 s (6 k-points, 9 steps) on 16 vCPUs (AMD EPYC).", "HSEsol relaxation (56 atoms, 4 k-points, 15 steps): 71 min on 32 vCPUs (Intel Xeon).", "r²SCAN single point with band energies, 3 runs (56 atoms, 8 k-points): from 79 s (bands at 32 k-points) to 2.0 min (bands at 34 k-points) on 16 vCPUs, summing to 4.8 min.", "HSEsol single point with band energies (56 atoms, 4 k-points, bands at 3 k-points): 23 min on 32 vCPUs (Intel Xeon).", "Together these used 53 vCPU-hours."]}}